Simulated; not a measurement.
{"formula": "La12GeSi5", "space_group": "Immm", "property": "Bader charges", "method": {"name": "r²SCAN, with Bader's analysis of the density", "program": "our DFT code", "known_error": "In our tests on over 100 crystals, our DFT code's and VASP's mean charges of an element differed by 0.01 e in the median, and by about 0.3 e at most, in perchlorates, where our DFT code's match a calculation with all the electrons."}, "notes": ["Sites are numbered by element in the order of the structure's list, and are given only where an element's atoms differ by 0.05 e or more.", "A Bader charge is not an oxidation state: in a salt it's usually smaller, and in an alloy it also counts how the atoms share the space.", "Our own script averages the atoms' charges, and gives any maximum of the density on a bond between two like atoms of a non-metal or metalloid to those atoms.", "Electrons between the atoms, as in an electride, count as an atom's unless the density has a maximum there."], "caution": "The crystal's structure or ground state is in some doubt; see the notes after the results.", "structure": {"cell": {"a": 9.774, "b": 10.267, "c": 10.693}, "sites": [["La", "8l", 0, 0.1986, 0.2611], ["La", "8m", 0.2849, 0, 0.178], ["La", "8n", 0.237, 0.3189, 0], ["Ge", "2a", 0, 0, 0], ["Si", "2c", 0.5, 0.5, 0], ["Si", "4h", 0, 0.3812, 0.5], ["Si", "4j", 0.5, 0, 0.3887]], "relaxed_in": "r²SCAN", "starting_structure": "a calculated one from the Alexandria database"}, "values": {"mean_charges_e": {"La": 0.86, "Ge": -2.05, "Si": -1.64}, "charges_of_unlike_sites_e": {"La1": 0.71, "La2": 0.93, "La3": 0.92, "Si1": -2.04, "Si2": -1.53, "Si3": -1.56}, "mean_basin_volumes_Å3": {"La": 28.9, "Ge": 40.8, "Si": 29.7}}, "ground_state": {"method": "r²SCAN", "program": "our DFT code", "energy_above_hull_meV_per_atom": 48, "magnetic_order": "antiferromagnetic", "kind_of_order_is_decided_in_this_method": false}, "notes_on_the_results": {"notes": ["The remaining notes are on the crystal's structure and ground state.", "The magnetic order is undecided, since the lowest states are too close to rank with confidence. DFT often gives a metal weak moments that the real one lacks, so this one's may not be real."]}, "run_times": {"this_property": ["Our DFT code, r²SCAN single point with Bader charges, 2 runs (18 atoms, 192 k-points, spin-polarised): 3.1 to 6.1 min each on 16 vCPUs."]}}